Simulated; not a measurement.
{"formula": "SrIrGa4", "space_group": "Pmma", "property": "relaxed structure and formation energy", "method": {"name": "r²SCAN", "program": "dft", "known_error": "On alloys and other crystals with few anions or none in our tests, it missed measured formation enthalpies by 0.05 eV per atom and volumes by 1.5% on average. Its competing phases and elements may have used any of our builds. Put on one zero, their energies agreed within 0.13 meV per atom in nine of ten, but about one magnetic run in fifty ended in another state."}, "notes": ["A learned potential took the relaxation's first steps, and DFT finished it. No distortion of lower symmetry was looked for, except any that an order of spins or orbitals brings, so the crystal may be unstable against one.", "The values with spin–orbit coupling rest on a further run, with no atom moved. All the others leave it out.", "The hull is built from a list of measured and predicted phases of these elements, in the same method. Most of those were relaxed by a learned potential and then loosely by DFT, which in a few left the potential's cell as it was.", "In our tests the cohesive energies of 22 transition metals missed by 0.4 eV per atom on average, and a compound carries its elements' errors in proportion.", "The states at the Fermi level are averaged over about 0.1 eV.", "A label such as Ga1 counts that element's sites, in the structure's order.", "The formation energy is relative to fcc Sr (ferromagnetic in r²SCAN, unlike the real metal; the moments lower that metal by about 8 meV per Sr atom), fcc Ir and α-Ga.", "Our list of phases has no other structure of this formula, so none was compared."], "values": {"formation_energy_eV_per_atom": -0.534, "energy_above_hull_meV_per_atom": 37, "cohesive_energy_eV_per_atom": 3.91, "band_gap_eV": 0.0, "states_at_fermi_level_per_eV_per_atom": 0.26, "unenhanced_sommerfeld_coefficient_mJ_per_K2_per_mol_of_atoms": 0.61, "density_g_per_cm3": 7.93, "volume_Å3_per_atom": 19.49, "magnetic_order": "none", "formation_energy_with_spin_orbit_eV_per_atom": -0.529, "band_gap_with_spin_orbit_eV": 0.0, "states_at_fermi_level_with_spin_orbit_per_eV_per_atom": 0.26, "dimensions_of_bonding": 3, "is_polar": false, "nearest_neighbours_Å": {"Ir–Ga": 2.38, "Sr–Ir": 3.14}, "neighbours": {"Sr": "1 Ir at 3.14 Å and 12 Ga at 3.14 to 3.41 Å", "Ir": "8 Ga (2 at 2.38, 4 at 2.64 and 2 at 2.68 Å) and 1 Sr at 3.14 Å", "Ga1": "2 Ir at 2.38 Å (180° apart), 8 Ga (4 at 2.87 and 4 at 3.02 Å) and 2 Sr at 3.41 Å [distorted cuboctahedron]", "Ga2": "2 Ir at 2.68 Å, 8 Ga (4 at 2.87, 2 at 2.94 and 2 at 3.06 Å) and 2 Sr at 3.14 Å [distorted cuboctahedron]", "Ga3": "2 Ir at 2.64 Å, 6 Ga at 2.88 to 3.11 Å and 4 Sr (2 at 3.29 and 2 at 3.40 Å)"}, "lowest_mixture_of_other_formulas": [{"formula": "Sr2Ir3Ga9", "space_group": "C2/c", "share_of_atoms": 0.778, "formation_energy_eV_per_atom": -0.584, "structure_is_from": "Alexandria"}, {"formula": "SrGa4", "space_group": "I4/mmm", "share_of_atoms": 0.139, "formation_energy_eV_per_atom": -0.479, "structure_is_from": "the Materials Project"}, {"formula": "SrGa2", "space_group": "P6/mmm", "share_of_atoms": 0.083, "formation_energy_eV_per_atom": -0.602, "structure_is_from": "the Materials Project"}], "energy_above_that_mixture_meV_per_atom": 37}, "structure": {"cell": {"a": 7.876, "b": 4.094, "c": 7.253}, "sites": [["Sr", "2e", 0.25, 0, 0.3839], ["Ir", "2e", 0.25, 0, 0.8163], ["Ga", "2a", 0, 0, 0], ["Ga", "2f", 0.25, 0.5, 0.0552], ["Ga", "4j", 0.0672, 0.5, 0.7018]], "relaxed_in": "r²SCAN", "before_relaxation": {"source": "a calculated one, made by putting other elements into a structure from the Materials Project or the Crystallography Open Database and relaxing it with the learned potential PET-OMat", "space_group": "Pmma", "cell": {"a": 7.897, "b": 4.186, "c": 7.304}, "sites": [["Sr", "2e", 0.25, 0, 0.38], ["Ir", "2e", 0.25, 0, 0.8119], ["Ga", "2a", 0, 0, 0], ["Ga", "2f", 0.25, 0.5, 0.0501], ["Ga", "4j", 0.0691, 0.5, 0.6955]]}}, "notes_on_the_results": {"notes": ["The relaxed crystal is itself among the listed phases, one built by analogy with a form of SrIrIn₄.", "No lower state came from starting with parallel or opposed spins."]}, "run_times": {"relaxation_and_ground_state": ["The learned potential PET-MAD, first guess at the structure, which DFT may not use (12 atoms): 14 s on 4 vCPUs (AMD EPYC).", "r²SCAN single point, 6 runs (12 atoms): from 15 s (144 k-points, light settings) to 34 s (144 k-points, spin-polarised, light settings) on 4 vCPUs (AMD EPYC), summing to 2.3 min.", "r²SCAN single point, 4 runs (24 atoms, 72 k-points, spin-polarised, light settings): 12 to 16 s each on 16 vCPUs (AMD EPYC), summing to 55 s.", "r²SCAN relaxation, 2 runs (12 atoms): 13 s (168 k-points, 7 steps) and 20 s (360 k-points, 5 steps) on 16 vCPUs (AMD EPYC).", "r²SCAN single point with band energies (12 atoms, 192 k-points, bands at 184 k-points): 16 s on 16 vCPUs (AMD EPYC).", "r²SCAN single point with density of states (12 atoms, 108 k-points, 864-point k-mesh for the density of states): 13 s on 16 vCPUs (AMD EPYC).", "r²SCAN+SOC single point with density of states (12 atoms, 108 k-points, 864-point k-mesh for the density of states): 46 s on 16 vCPUs (AMD EPYC).", "Together these used 54 vCPU-minutes."]}}